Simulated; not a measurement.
{"formula": "MgGaSnS4", "space_group": "Imma", "property": "optical response and colour of a metal", "method": {"name": "r²SCAN", "program": "dft", "known_error": "In our tests on 21 metals, its reflectance near 633 nm missed the measured one by 4 percentage points in the median, but by 19 to 28 in copper, TiN and AuAl₂, and in an earlier test by 38 in VN."}, "notes": ["The spectrum is that of independent particles, without local fields or spin–orbit coupling. The free electrons' damping isn't calculated, but taken as 0.1 eV. The transitions between bands are smeared by 0.1 eV, and their lifetimes, which would smooth peaks and dips, are left out.", "A reflectance is a flat surface's at normal incidence, and the colour is that of its mirror reflection in daylight. They and ε are means over polarisations. The film is free-standing and has that mean ε, and the sunlight is AM1.5G. The sphere is far smaller than the wavelength, and a value for a range is a mean over photon energy.", "The lowest plasmon is taken as the first energy at which ε₁ rises through zero with an ε₂ under 2, or under 5 if that zero is sharp. The strongest peak of energy loss can lie far higher."], "values": {"unscreened_plasma_energy_of_free_electrons_eV": 2.92, "least_unscreened_plasma_energy_over_polarisations_eV": 2.28, "polarisation_of_plasmon_and_onset": "along b", "lowest_plasmon_eV": 1.28, "interband_onset_eV": null, "width_of_clear_window_above_plasmon_eV": 0.27, "reflectance_percent": {"450 nm": 25, "550 nm": 21, "633 nm": 19, "650 nm": 18}, "permittivity_at_633_nm": {"ε1": 6.4, "ε2": 0.98}, "interband_ε2": {"0.5 eV": 3.0, "0.75 eV": 0.13, "1 eV": 0.75, "1.25 eV": 1.1, "1.5 eV": 1.3, "2 eV": 1.1, "3 eV": 3.9, "5 eV": 7.5}, "colour_CIELAB": {"L*": 53, "a*": -1, "b*": -6, "C*": 6}, "sunlight_absorbed_by_an_opaque_piece_percent": 73, "daylight_through_a_10_nm_film_percent": 76, "width_of_hyperbolic_range_eV": 0.33, "absorption_of_a_small_sphere_in_water_um2_per_um3": {"400 to 700 nm": 4.8, "700 to 1350 nm": 9.4}, "mean_interband_ε2_from_800_to_2500_nm": 0.95}, "structure": {"cell": {"a": 7.38, "b": 7.549, "c": 10.638}, "sites": [["Mg", "4a", 0, 0, 0], ["Ga", "4e", 0, 0.25, 0.6203], ["Sn", "4c", 0.25, 0.25, 0.25], ["S", "8h", 0, 0.0058, 0.7551], ["S", "8i", 0.2409, 0.25, 0.0001]], "relaxed_in": "r²SCAN", "starting_structure": "a calculated one from the Alexandria database"}, "ground_state": {"method": "r²SCAN", "program": "dft", "energy_above_hull_meV_per_atom": 94, "magnetic_order": "none"}, "notes_on_the_results": {"notes": ["The free electrons' plasma energy is 2.92 eV (2.3 along a, 3.5 along b and 2.8 along c). The plasmon is given for light polarised along b, where the crystal conducts best. With the transitions between bands, the lowest plasmon lies at 1.28 eV, where that polarisation's ε₁ rises through zero and ε₂, with the free electrons' part, is 0.86. By axis, the lowest plasmons are: 0.84 eV along a, 1.28 eV along b and 0.95 eV along c.", "Up to 8 eV, the mean ε₂ of the transitions between bands has local peaks of 1.7 at 1.4 eV, 5.6 at 3.3 eV and 10 at 6.2 eV. For light polarised along b, the ε₂ of the transitions between bands is already over 1 at 0.3 eV, the lowest energy that is looked at, so no onset is given. But it falls under 1 higher up. Counting only energies below 5 eV, it stays there longest from 0.61 eV, and that stretch ends at 1.55 eV. It stays under 1 from the plasmon up to 1.55 eV, which is a clear window of 0.27 eV.", "At 633 nm, depending on the polarisation, it reflects 21% along a, 16% along b and 21% along c, a contrast of 5 points.", "Between 0.5 and 5 eV, a small sphere of it in water absorbs with its most prominent peak at 1.09 eV, where its cross-section for each volume is 30 μm² per μm³ and ε is −3.3 + 1.5i for the polarisation that absorbs most. The sphere's plasmon needs ε₁ near −3.5 and a small ε₂.", "From 0.89 eV to 1.22 eV the crystal is hyperbolic: ε₁ is negative for one polarisation and positive for another, and in both larger in size than ε₂. The loss matters least at 0.98 eV, where ε is 2.5 + 0.76i along a, −5.8 + 1.8i along b and 0.59 + 2.0i along c. Its lower end is set by the positive ε₁, and just beyond it ε is 0.76 + 0.84i along a. Its upper end is set by the negative ε₁, and just beyond it ε is −0.83 + 0.95i along b."]}, "run_times": {"this_property": ["r²SCAN single point with independent-particle optics (14 atoms, 192 k-points, 96-point k-mesh for the optics, 148 bands, k·p interpolation between the k-points): 1.8 min on 4 vCPUs (AMD EPYC)."]}}